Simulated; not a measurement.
{"formula": "Ti5Ni7", "space_group": "P-3m1", "property": "electric field gradients and quadrupole couplings", "method": {"name": "r²SCAN", "program": "our DFT code", "known_error": "In our tests on 74 crystals, none a known magnet or with a U, 83 quadrupole couplings lay typically 10% from the measured ones, but small ones can be far off, and in four salts with nearly degenerate d orbitals Fe's Mössbauer splittings were mostly 1.6 to 3 times too large."}, "notes": ["The gradients are for atoms at rest. Vzz is the tensor's principal value of largest size. A coupling is the size of eQVzz/h, for the isotope's tabulated quadrupole moment Q (Stone, IAEA, INDC(NDS)-0833, 2021). A site's number counts its element's sites in the structure's order.", "The remaining notes are on the crystal's structure and ground state.", "r²SCAN can give a metal moments that are too large, or that the real one lacks, and can choose the wrong order."], "caution": "Some of these results are doubtful; see the notes after them.", "structure": {"cell": {"a": 4.802, "c": 7.689}, "sites": [["Ti", "1a", 0, 0, 0], ["Ti", "2d", "1/3", "2/3", 0.0616], ["Ti", "2d", "1/3", "2/3", 0.4238], ["Ni", "1b", 0, 0, 0.5], ["Ni", "6i", 0.1707, 0.8293, 0.747]], "relaxed_in": "r²SCAN", "starting_structure": "a guess, made by putting other elements into another crystal's structure, and relaxing or resizing it with learned potentials"}, "values": {"sites": {"Ti1": {"Vzz_1e21_V_per_m2": -2.99, "asymmetry": 0.03, "Vzz_axis": "along c", "isotope": "49Ti", "quadrupole_coupling_size_MHz": 17.8, "highest_NQR_line_MHz": 3.82}, "Ti2": {"Vzz_1e21_V_per_m2": -2.58, "asymmetry": 0.08, "Vzz_axis": "along c (towards a neighbouring Ti)", "isotope": "49Ti", "quadrupole_coupling_size_MHz": 15.4, "highest_NQR_line_MHz": 3.29}, "Ti3": {"Vzz_1e21_V_per_m2": -0.61, "asymmetry": 0.33, "Vzz_axis": "along c (towards a neighbouring Ti)", "isotope": "49Ti", "quadrupole_coupling_size_MHz": 3.66, "highest_NQR_line_MHz": 0.775}, "Ni1": {"Vzz_1e21_V_per_m2": -1.12, "asymmetry": 0.17, "isotope": "61Ni", "quadrupole_coupling_size_MHz": 4.38, "highest_NQR_line_MHz": 2.2}, "Ni2": {"Vzz_1e21_V_per_m2": -2.7, "asymmetry": 0.82, "isotope": "61Ni", "quadrupole_coupling_size_MHz": 10.6, "highest_NQR_line_MHz": 5.84}}}, "ground_state": {"method": "r²SCAN", "program": "our DFT code", "energy_above_hull_meV_per_atom": 82, "magnetic_order": "antiferromagnetic", "kind_of_order_is_decided_in_this_method": false}, "notes_on_the_results": {"notes": ["The gradient at Ni1 and Ni2 is less sure than the known error says. In our repeats of gradients over 0.3 × 10²¹ V/m² that passed our other checks, our DFT code's and VASP's sizes differed by over a quarter at 17 of 48 sites of Ni and 12 of 44 of Ir, against 4% of all others.", "At Ni1 and Ni2, a coarser mesh of k-points may change the gradient by up to a quarter, or by 0.04 × 10²¹ V/m² where it is small.", "The gradients are those of the magnetic state, whose order, uneven filling of the orbitals or slight distortion can give a site a gradient or an asymmetry that the structure's symmetry forbids. Where it makes a site's atoms differ, the largest is given. Vzz runs from −2.70 to −2.61 at Ni2. An NQR line leaves out the hyperfine field of that order, which would split it.", "Where the asymmetry is near 1, Vzz's sign and axis say little.", "The remaining notes are on the crystal's structure and ground state.", "The magnetic order is undecided, since the lowest states are too close to rank with confidence."]}, "run_times": {"this_property": ["Our DFT code, r²SCAN single point with electric field gradients, 2 runs (24 atoms, spin-polarised): 2.7 min (288 k-points) and 4.3 min (648 k-points) on 16 vCPUs (Intel Xeon)."]}}